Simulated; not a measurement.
{"formula": "CaBiF5", "space_group": "P2_1/c", "property": "relaxed structure and formation energy", "method": {"name": "r²SCAN", "program": "dft", "known_error": "On oxides and halides in our tests, it missed measured formation enthalpies by 0.07 eV per atom and volumes by 1% on average. Its competing phases and elements may have used any of our builds. Put on one zero, their energies agreed within 0.13 meV per atom in nine of ten, but about one magnetic run in fifty ended in another state."}, "notes": ["The values with spin–orbit coupling rest on a further run, with no atom moved. All the others leave it out. In our tests on four compounds of Pb, formation energies lay 0.12 eV per atom below measured enthalpies on average without the coupling, and 0.03 below with it.", "The hull is built from a list of measured and predicted phases of these elements, in the same method. Most of those were relaxed by a learned potential and then loosely by DFT, which in a few left the potential's cell as it was.", "Without spin–orbit coupling, which lowers free atoms of Tl, Pb, Bi and Po, the cohesive energy is too high.", "A label such as F1 counts that element's sites, in the structure's order.", "The formation energy is relative to fcc Ca, rhombohedral Bi and F₂ molecules.", "Without spin–orbit coupling, the gap in r²SCAN of a compound of Pb, Bi or Po can be far wider than the real one, as it is in PbTe and Bi₂Te₃.", "With spin–orbit coupling a gap in r²SCAN is usually too narrow, so it needn't be nearer the real one than the gap without."], "caution": "Some of these results are doubtful; see the notes after them.", "values": {"formation_energy_eV_per_atom": -3.273, "energy_above_hull_meV_per_atom": 38, "cohesive_energy_eV_per_atom": 4.52, "band_gap_eV": 5.04, "gap_is_direct": false, "least_direct_gap_eV": 5.06, "density_g_per_cm3": 5.52, "volume_Å3_per_atom": 14.79, "magnetic_order": "none", "formation_energy_with_spin_orbit_eV_per_atom": -3.19, "band_gap_with_spin_orbit_eV": 4.47, "least_direct_gap_with_spin_orbit_eV": 4.49, "dimensions_of_bonding": 3, "is_polar": false, "nearest_neighbours_Å": {"Bi–F": 2.17, "Ca–F": 2.25}, "neighbours": {"Ca": "7 F at 2.25 to 2.44 Å", "Bi": "8 F at 2.17 to 2.92 Å", "F1 and F2": "1 Bi at 2.25 to 2.27 Å and 2 Ca at 2.31 to 2.35 Å", "F3 and F4": "1 Ca at 2.27 to 2.44 Å and 2 Bi (1 at 2.17 to 2.29 and 1 at 2.54 to 2.65 Å)", "F5": "2 Bi at 2.25 and 2.92 Å and 1 Ca at 2.25 Å"}, "shortest_distances_of_other_pairs_Å": {"Ca–Bi": 3.75, "Ca–Ca": 3.78, "Bi–Bi": 3.78}, "lowest_mixture_of_other_formulas": [{"formula": "BiF3", "space_group": "Pnma", "share_of_atoms": 0.571, "formation_energy_eV_per_atom": -2.612, "structure_is_from": "the Materials Project"}, {"formula": "CaF2", "space_group": "Fm-3m", "share_of_atoms": 0.429, "formation_energy_eV_per_atom": -4.245, "structure_is_from": "the Materials Project"}], "energy_above_that_mixture_meV_per_atom": 38}, "structure": {"cell": {"a": 6.09, "b": 11.113, "c": 7.563, "beta": 126}, "sites": [["Ca", "4e", 0.0181, 0.0191, 0.2565], ["Bi", "4e", 0.4527, 0.2467, 0.694], ["F", "4e", 0.187, 0.084, 0.6106], ["F", "4e", 0.1805, 0.088, 1.0652], ["F", "4e", 0.3606, 0.6344, 0.4336], ["F", "4e", 0.1728, 0.2275, 0.3415], ["F", "4e", 0.3566, 0.6174, 0.9089]], "relaxed_in": "r²SCAN", "before_relaxation": {"source": "a calculated one from the Materials Project", "space_group": "P2_1/c", "cell": {"a": 6.025, "b": 11.078, "c": 8.358, "beta": 109.84}, "sites": [["Ca", "4e", 0.0229, 0.0117, 0.2515], ["Bi", "4e", 0.3979, 0.2466, 0.6023], ["F", "4e", 0.1004, 0.1075, 0.5669], ["F", "4e", 0.127, 0.1034, 0.9895], ["F", "4e", 0.2931, 0.6286, 0.3523], ["F", "4e", 0.3002, 0.1786, 0.3276], ["F", "4e", 0.3602, 0.5892, 0.8029]]}}, "notes_on_the_results": {"notes": ["DFT reaches this structure both by itself and after a learned potential has taken the relaxation's first steps. No distortion of lower symmetry was looked for, except any that an order of spins or orbitals brings, so the crystal may be unstable against one.", "The crystal's relaxation moved far from the starting structure.", "Through its 7 F, Ca shares edges with 2 Ca and 2 Bi, and corners with 6 Bi. Through its 8 F, Bi shares faces with 2 Bi, edges with 2 Ca, and corners with 6 Ca.", "No moments survive from a start with parallel spins.", "The band gap is indirect, from a point near k = (0.24, 0, 0) to the zone-boundary point k = (0.5, 0, 0). The least direct gap lies at the zone-boundary point k = (0.5, 0, 0). Here k is in the reciprocal axes of the conventional cell."]}, "run_times": {"relaxation_and_ground_state": ["The learned potential PET-MAD, first guess at the structure, which DFT may not use (28 atoms): 20 s on 4 vCPUs (AMD EPYC).", "r²SCAN single point, 2 runs (28 atoms, 20 k-points): 26 s and 53 s (spin-polarised) on 4 vCPUs (Intel Xeon).", "r²SCAN single point, 2 runs (28 atoms): 19 s (20 k-points, spin-polarised) and 21 s (108 k-points) on 16 vCPUs (Intel Xeon).", "r²SCAN relaxation, 3 runs (28 atoms): from 11 s (20 k-points, 2 steps) to 24 s (12 k-points, 11 steps) on 16 vCPUs (Intel Xeon), summing to 47 s.", "r²SCAN single point with band energies, 3 runs (28 atoms, 20 k-points): from 16 s (bands at 26 k-points) to 23 s (bands at 82 k-points) on 16 vCPUs (Intel Xeon), summing to 61 s.", "r²SCAN+SOC single point with band energies, 2 runs (28 atoms, 20 k-points): 35 s (bands at 14 k-points) and 88 s (with a search for the band edges over many further k-points) on 16 vCPUs (Intel Xeon).", "Together these used 79 vCPU-minutes."]}}